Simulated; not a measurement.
{"formula": "YbAgSb", "space_group": "Pnma", "property": "orbital make-up of the electronic states", "method": {"name": "r²SCAN, with Löwdin's projections of the states", "program": "our DFT code", "known_error": "In our tests on 61 crystals, our DFT code and VASP agreed within 0.05 eV on a centre and 1 point on a share nine times in ten, but another choice of orbitals often changes a share by 10 to 60% of itself, and typically moves a centre by 0.1 eV, or by 0.3 for an early metal's d and 0.7 for a metal's p."}, "notes": ["Our DFT code projects the states on free atoms' orbitals, made orthogonal by Löwdin's method, and our own script averages over energy, so counts and shares are approximate.", "A shell's centre is the mean energy of the middle 80% of its filled states, over all its element's atoms, and its marks are the means around their 10% and 90% points. Its count includes its share of the bonds, so a formally empty shell has one too.", "Energies are from the Fermi level, and states are counted down to −12 eV, or −17 for Yb 5d, Sb 5s and Sb 5p. A shell may have gaps between its marks, so its centre is a mean and needn't be a level. Weight in a distant band can pull a mark far out, and the centre too.", "Densities of states are of both spins, and are converged to about 5%, except beside narrow peaks and in dips. Those at the Fermi level are averaged over about 0.1 eV, so beside a steep edge they take in its tail.", "The rest of the states lies in shells that aren't named, such as most elements' outer s, or in no orbital, as between the atoms. Most metals' empty p shells aren't projected on, so their neighbours' counts and shares take in part of that weight.", "The d shell of Yb is wide enough to take in part of the neighbours' states, so its weight in the filled states and at the Fermi level can be too high.", "These states are calculated without spin–orbit coupling, which would split Sb 5p and Yb 4f.", "The remaining notes are on the crystal's structure and ground state.", "r²SCAN binds trivalent Yb too weakly, by about 0.6 eV for each Yb atom beyond its usual error, and divalent YbCl₂ by 0.4, in our tests against measurement."], "caution": "Some of these results are doubtful; see the notes after them.", "structure": {"cell": {"a": 7.574, "b": 4.526, "c": 8.511}, "sites": [["Yb", "4c", 0.0266, 0.25, 0.1969], ["Ag", "4c", 0.1399, 0.25, 0.566], ["Sb", "4c", 0.2511, 0.25, 0.8867]], "relaxed_in": "r²SCAN", "starting_structure": "a measured one from the Crystallography Open Database"}, "values": {"filled_shells": {"Yb 5d": {"electrons_per_atom": 1.8, "centre_eV": null, "lower_mark_eV": null, "upper_mark_eV": -1.2}, "Yb 4f": {"electrons_per_atom": 13.8, "centre_eV": -0.24, "lower_mark_eV": -0.3, "upper_mark_eV": -0.2}, "Ag 4d": {"electrons_per_atom": 9.8, "centre_eV": -5.63, "lower_mark_eV": -6.2, "upper_mark_eV": -4.5}, "Sb 5s": {"electrons_per_atom": 1.4, "centre_eV": -10.27, "lower_mark_eV": -10.8, "upper_mark_eV": -6.6}, "Sb 5p": {"electrons_per_atom": 3.9, "centre_eV": -3.29, "lower_mark_eV": -6.1, "upper_mark_eV": -1.6}}, "states_at_the_fermi_level_per_eV_per_atom": 0.31, "mean_states_per_eV_per_atom_in_ranges_from_the_fermi_level": {"−1.5 to 0 eV": 3.19, "−0.3 to 0 eV": 14.36, "0 to 0.3 eV": 0.14, "0 to 1.5 eV": 0.43}, "shares_at_the_fermi_level_percent": {"Yb 4f": 81, "Yb 5d": 9, "Sb 5p": 5, "Ag 4d": 1, "the rest": 3}, "states_at_the_fermi_level_per_eV_per_atom_of_its_element": {"Yb 5d": 0.087, "Yb 4f": 0.75, "Ag 4d": 0.009, "Sb 5s": 0.003, "Sb 5p": 0.046}}, "ground_state": {"method": "r²SCAN", "program": "our DFT code", "energy_above_hull_meV_per_atom": 0, "magnetic_order": "none"}, "notes_on_the_results": {"notes": ["Part of Yb 5d lies far down, among the s bands, which pull its lower mark down to −10.3 eV, and can pull its centre too, which comes out at −4.24 eV, so neither is given as a value.", "Averaged over about 0.1 eV, the curve that gives the ranges' means has 0.510 at its own Fermi level, so the figures at the Fermi level depend much on how the states are smeared and sampled.", "Within 1.5 eV of the Fermi level the density of states, per eV and atom and averaged over about 0.1 eV, is highest (22.53) at −0.25 eV. It stays above half of that from −0.33 to −0.12 eV. Unaveraged, it is under 0.002, as in a gap or a very light band, from about −0.75 to −0.45 eV.", "The remaining notes are on the crystal's structure and ground state.", "r²SCAN puts ytterbium's filled 4f states too high, which often closes a gap. In that functional the crystal's electrons nearly fill whole bands, so the real one may well be a semiconductor.", "Spin–orbit coupling takes the ground state's density of states at the Fermi level from 0.31 to 4.23 per eV per atom. So large a change may come from a sharp peak, and is then unreliable."]}, "run_times": {"this_property": ["Our DFT code, r²SCAN single point with density of states (12 atoms, 160 k-points, 1,080-point k-mesh for the density of states): 45 s on 16 vCPUs (AMD EPYC)."]}}